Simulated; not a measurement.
{"title": "Ligand's removal by adsorbed hydrogen, on bare Ta(110): first MeOH dissociates at a bond to H; and in this step the two parts join again and leave", "sort": "ligand's removal by adsorbed hydrogen", "process": "Steps of this sort occur in the reducing step of a metal's deposition. These molecules and this surface are one of many combinations that were calculated for comparison, and need not be a working process.", "equation": "OMe* + H* → MeOH", "notation": "A star marks what is bound to the surface.", "surface": "bare Ta(110), carrying the product of MeOH → OMe* + H*", "molecules": ["MeOH, methanol"], "series": [{"series": "on several surfaces: first MeOH dissociates at a bond to H; and in this step the two parts join again and leave", "what_changes": "the surface", "here": "bare Ta(110)"}, {"series": "on bare Ta(110): first HL dissociates at a bond to H; and in this step the two parts join again and leave", "what_changes": "the ligand L", "here": "OMe"}], "method": {"slab": "The slab was cut from the bulk crystal, with 4 atomic layers. The lowest 2 are held at the bulk's places. The cell has r²SCAN+rVV10's own lattice constants. For this record DFT relaxed all but the 32 held atoms of the slab's 70 (Ta₆₄CH₄O), in a periodic cell of 11.41 by 11.41 Å at 109° (1.23 nm²) that is 25 Å high.", "dft": "Plane-wave PAW DFT in our DFT code, with a cutoff of 540 eV (around which the plane waves fade out), a 3×3 mesh of k-points shifted from Γ by 0.5 and 0.5 of a step, Gaussian smearing of 0.2 eV and a dipole correction. Each gas is one molecule in a box, at the same cutoff. Structures were converged on r²SCAN+rVV10's own forces, to 0.03 eV/Å unless a doubt says otherwise, by our optimiser, in which a learned potential only chooses the next point. Each energy is then a single point with a search for lower electronic states, magnetic ones included. The values in rev-vdW-DF2 and RPBE are such single points on r²SCAN+rVV10's structures, and not those methods' own minima or saddles. RPBE has no dispersion term, so can put a state that dispersion binds, as it does a large adsorbed molecule, far too high.", "search": "Paths were searched with the potential PET-MAD (PET-MAD-S 1.6, learned from r²SCAN without spin), with D3(BJ) added. From 1 choice of reacting atoms it relaxed 197 poses with the bonds half made, tried to climb from 9 of them to saddles, and drove the bonds from 20 other starts, and found 29 paths, repeats included. A second learned potential made 126 further searches for saddles. 6 of the lowest paths were then tried in DFT. The record gives one that runs downhill from the gas if there is one, and otherwise the lowest, preferring those without side reactions. Each saddle has a negative curvature in DFT, and was followed down on both sides. A lower path, or another reaction altogether, may exist.", "zero_point_terms": "They are harmonic, from the vibrations of 11 atoms at and around the reacting bonds, with all the others held. Each is for r²SCAN+rVV10's own states, and needn't suit a method whose value is between others.", "warnings": "The optimiser's points go through the program's interface for dynamics, which can warn of a trajectory's energy whenever the search jumps to an unrelated structure. A real change of electronic state at a given structure shows against its single point, and is then listed as a doubt."}, "known_errors": ["Too few measurements were found to check this sort of step. Against the barrier to H₂'s desorption from Cu(111), derived from experiments, r²SCAN+rVV10 was 0.10 eV too high (11% of its size). On the same structures the error was 0.01 eV (1%) in rev-vdW-DF2, 0.01 eV (1%) in RPBE.", "In 97 random steps of this kind, searched with one potential, a second search with twice the tries found a path more than 0.1 eV lower, or one with no barrier, in 16, where barriers averaged 0.9 eV. Three slower ones hadn't ended, and neither search can find a mechanism that wasn't among its routes.", "On our structures, mostly of non-metals, VASP's single points repeated 133 of r²SCAN+rVV10's barriers to 0.008 eV on average (1% of their mean size), and 159 reaction energies to 0.012 eV (1%). A finer k-mesh moved such values by under 0.01 eV on average (under 1%), and by 0.17 eV at most.", "Energies are electronic ones, extrapolated to no smearing, with no zero-point, thermal or entropy terms and no spin–orbit coupling. They hold for this slab and coverage, and the slab's size wasn't varied for this case."], "reacting_bonds": {"site_and_mechanism": "from neighbouring sites", "bonds_to_form": ["H70–O66"], "bonds_free_to_break_or_stay": ["H70–Ta50", "H70–Ta61", "H70–Ta62", "O66–Ta49", "O66–Ta61", "O66–Ta64"]}, "outcome": "One saddle was found on the path. The path's largest rise is from the surface before the step to the products apart.", "values": [{"quantity": "barrier", "definition": "The energy of the saddle less that of the surface before the step.", "eV": {"r²SCAN+rVV10": 2.7, "rev-vdW-DF2": 2.45, "RPBE": 2.34}, "agreement": "The slab's 2 methods with dispersion span 0.25 eV, or 9% of r²SCAN+rVV10's value.", "zero_point_term_to_add_eV": {"r²SCAN+rVV10": -0.01}}, {"quantity": "reverse barrier", "definition": "The energy of the saddle less that of the path's end.", "eV": {"r²SCAN+rVV10": 0.04, "rev-vdW-DF2": 0.07, "RPBE": 0.13}, "agreement": "The slab's 2 methods with dispersion span 0.03 eV.", "zero_point_term_to_add_eV": {"r²SCAN+rVV10": -0.11}}, {"quantity": "largest rise", "definition": "Each method's own largest rise from one state to a later one, between the reactants and the products, among the states that it calculated. In r²SCAN+rVV10 it's from the surface before the step to the products apart.", "eV": {"r²SCAN+rVV10": 3.77, "rev-vdW-DF2": 3.27, "RPBE": 2.46}, "agreement": "The slab's 2 methods with dispersion span 0.50 eV, or 13% of r²SCAN+rVV10's value.", "zero_point_term_to_add_eV": {"r²SCAN+rVV10": 0.06}}, {"quantity": "reaction energy", "definition": "The energy of the products apart less that of the surface before the step. It's negative where the step releases energy. The surface after was relaxed from this path's end, and may not be in its lowest form.", "eV": {"r²SCAN+rVV10": 3.77, "rev-vdW-DF2": 3.27, "RPBE": 2.46}, "agreement": "The slab's 2 methods with dispersion agree on the sign, and span 0.50 eV, or 13% of r²SCAN+rVV10's value. RPBE, without dispersion, has the same sign as r²SCAN+rVV10.", "zero_point_term_to_add_eV": {"r²SCAN+rVV10": 0.06}}, {"quantity": "reaction energy before anything leaves", "definition": "The energy of the path's end less that of the surface before the step.", "eV": {"r²SCAN+rVV10": 2.65, "rev-vdW-DF2": 2.38, "RPBE": 2.21}, "agreement": "The slab's 2 methods with dispersion agree on the sign, and span 0.27 eV, or 10% of r²SCAN+rVV10's value. RPBE, without dispersion, has the same sign as r²SCAN+rVV10.", "zero_point_term_to_add_eV": {"r²SCAN+rVV10": 0.1}}, {"quantity": "desorption energy of what leaves", "definition": "The energy of the products apart less that of the path's end. It includes the surface's relaxation afterwards, and no barrier to it was searched for.", "eV": {"r²SCAN+rVV10": 1.11, "rev-vdW-DF2": 0.9, "RPBE": 0.25}, "agreement": "The slab's 2 methods with dispersion agree on the sign, and span 0.21 eV, or 19% of r²SCAN+rVV10's value. RPBE, without dispersion, has the same sign as r²SCAN+rVV10.", "zero_point_term_to_add_eV": {"r²SCAN+rVV10": -0.04}}], "rate_constants": {"about": "log₁₀ of rates in s⁻¹ over one saddle at one site, by harmonic transition-state theory. Each takes its method's energies, and r²SCAN+rVV10's quantum vibrations of the atoms that the zero-point terms cover, with those under 50 cm⁻¹ raised to that. The spread is that of the methods with dispersion. It isn't the whole error, since tunnelling, other paths, anharmonic motion and the other atoms' entropy are left out. None is given where a barrier is too low for the theory, or from a molecule that the method binds by under 3kT. They haven't been checked against measurements, and aren't rates of growth or etching.", "tables": [{"of": "From the surface before the step over the saddle. The products lie above this saddle, so the whole step can be far slower.", "rates": [{"celsius": 100, "log10_per_second": {"r²SCAN+rVV10": -23.2, "rev-vdW-DF2": -19.9, "RPBE": -18.4}, "spread_in_decades": 3.3}, {"celsius": 200, "log10_per_second": {"r²SCAN+rVV10": -15.4, "rev-vdW-DF2": -12.8, "RPBE": -11.6}, "spread_in_decades": 2.6}, {"celsius": 300, "log10_per_second": {"r²SCAN+rVV10": -10.4, "rev-vdW-DF2": -8.2, "RPBE": -7.2}, "spread_in_decades": 2.2}, {"celsius": 400, "log10_per_second": {"r²SCAN+rVV10": -6.8, "rev-vdW-DF2": -5.0, "RPBE": -4.1}, "spread_in_decades": 1.8}]}]}, "notes": ["A separate search over sites and conformers found no product of this equation alone that lies more than 0.05 eV below this path's."], "states": {"about": "All of these are r²SCAN+rVV10's, unless a key names another method. An atom's number is its place in the cell, and a bonded neighbour is any atom within about 1.3 times the sum of the covalent radii, which at a saddle can be a mere contact. Energies count from the surface before the step, with any arriving gas far away. An imaginary wavenumber is from DFT's curvature along a direction that the optimiser's model gave, so its size is a lower limit. Stiff vibrations are the harmonic ones above 1300 cm⁻¹, of the atoms around the reacting bonds alone. Where a molecule has no bound empty level, its LUMO is a state of its box. A d band's centre is taken from 10 eV below the Fermi level to 5 eV above. The dipole is the whole cell's, and is positive where its positive end is on top.", "in_order": [{"state": "the surface before the step", "is": "a minimum", "energy_eV": 0.0, "lengths_Å": {"H70–O66": 2.94, "H70–Ta50": 2.06, "H70–Ta61": 2.05, "H70–Ta62": 2.02, "O66–Ta49": 2.18, "O66–Ta61": 2.24, "O66–Ta64": 2.2}, "stiff_vibrations_per_cm": [1457, 1472, 1483, 3020, 3112, 3113], "bonded_neighbours_Å": {"Ta49": "O66 2.18, 10 Ta at 2.80 to 3.32", "Ta50": "H70 2.06, 10 Ta at 2.77 to 3.30", "Ta61": "H70 2.05, O66 2.24, 10 Ta at 2.80 to 3.29", "Ta62": "H70 2.02, 10 Ta at 2.77 to 3.31", "Ta64": "O66 2.20, 10 Ta at 2.80 to 3.32", "O66": "C65 1.45, Ta49 2.18, Ta64 2.20, Ta61 2.24", "H70": "Ta62 2.02, Ta61 2.05, Ta50 2.06"}, "bader_charges_e": {"Ta49": 0.18, "Ta50": 0.09, "Ta61": 0.37, "Ta62": 0.09, "Ta64": 0.14, "O66": -1.29, "H70": -0.61}, "work_function_eV": 4.45, "d_band_centres_from_the_fermi_level_eV": {"Ta49": 0.58, "Ta50": 0.54, "Ta61": 0.5, "Ta62": 0.52, "Ta64": 0.6}, "dipole_e_Å": 0.4}, {"state": "the path's start", "is": "a minimum", "energy_eV": 0.01, "lengths_Å": {"H70–O66": 2.88, "H70–Ta50": 2.01, "H70–Ta61": 3.82, "H70–Ta62": 2.07, "O66–Ta49": 2.21, "O66–Ta61": 2.17, "O66–Ta64": 3.89}, "other_bonds_since_the_reactants": "Ta50–O66 and Ta51–H70 formed"}, {"state": "the saddle", "is": "a saddle", "energy_eV": 2.7, "lengths_Å": {"H70–O66": 1.07, "H70–Ta50": 2.4, "H70–Ta61": 2.35, "H70–Ta62": 2.8, "O66–Ta49": 2.29, "O66–Ta61": 2.34, "O66–Ta64": 3.68}, "angles_deg": {"Ta50–H70–O66": 112, "Ta61–H70–O66": 76, "Ta62–H70–O66": 142, "Ta49–O66–H70": 115, "Ta61–O66–H70": 77, "Ta64–O66–H70": 130}, "imaginary_wavenumber_per_cm": 204, "stiff_vibrations_per_cm": [1440, 1472, 1481, 1836, 3043, 3141, 3149], "bonded_neighbours_Å": {"Ta49": "O66 2.29, 10 Ta at 2.79 to 3.35", "Ta50": "10 Ta at 2.72 to 3.46", "Ta61": "O66 2.34, 10 Ta at 2.78 to 3.46", "Ta62": "10 Ta at 2.78 to 3.32", "Ta64": "10 Ta at 2.75 to 3.35", "O66": "H70 1.07, C65 1.46, Ta49 2.29, Ta61 2.34", "H70": "O66 1.07"}, "bader_charges_e": {"Ta49": 0.12, "Ta50": -0.15, "Ta61": 0.07, "Ta62": -0.09, "Ta64": -0.15, "O66": -1.23, "H70": 0.36}, "work_function_eV": 4.36, "dipole_e_Å": 0.47}, {"state": "the path's end", "is": "a minimum", "energy_eV": 2.65, "lengths_Å": {"H70–O66": 0.98, "H70–Ta50": 2.89, "H70–Ta61": 2.68, "H70–Ta62": 3.48, "O66–Ta49": 2.4, "O66–Ta61": 2.38, "O66–Ta64": 3.52}, "stiff_vibrations_per_cm": [1441, 1471, 1476, 3035, 3134, 3148, 3388], "bonded_neighbours_Å": {"Ta49": "O66 2.40, 10 Ta at 2.80 to 3.37", "Ta50": "10 Ta at 2.72 to 3.40", "Ta61": "O66 2.38, 10 Ta at 2.80 to 3.40", "Ta62": "10 Ta at 2.77 to 3.32", "Ta64": "10 Ta at 2.73 to 3.37", "O66": "H70 0.98, C65 1.47, Ta61 2.38, Ta49 2.40", "H70": "O66 0.98"}, "bader_charges_e": {"Ta49": 0.06, "Ta50": -0.2, "Ta61": 0.05, "Ta62": -0.14, "Ta64": -0.15, "O66": -1.25, "H70": 0.58}, "work_function_eV": 4.23, "dipole_e_Å": 0.56}, {"state": "the surface after the step", "is": "a minimum", "bonded_neighbours_Å": {"Ta49": "10 Ta at 2.78 to 3.30", "Ta50": "10 Ta at 2.78 to 3.30", "Ta61": "10 Ta at 2.78 to 3.30", "Ta62": "10 Ta at 2.78 to 3.29", "Ta64": "10 Ta at 2.78 to 3.30"}, "bader_charges_e": {"Ta49": -0.13, "Ta50": -0.13, "Ta61": -0.13, "Ta62": -0.13, "Ta64": -0.13}, "work_function_eV": 4.98, "dipole_e_Å": 0.04}, {"state": "the leaving gas", "is": "a molecule of CH₄O", "lengths_Å": {"H70–O66": 0.96}, "stiff_vibrations_per_cm": [1376, 1474, 1495, 1508, 2990, 3036, 3114, 3831], "bonded_neighbours_Å": {"O66": "H70 0.96, C65 1.42", "H70": "O66 0.96"}, "bader_charges_e": {"O66": -1.11, "H70": 0.56}, "homo_lumo_gap_eV": {"r²SCAN+rVV10": 6.43}}]}, "structures": {"about": "Positions in Å of the reacting groups and the atoms that hold them, with the vacuum along +z. The slab is periodic in its plane, so two bonded atoms may be printed a cell apart. The minima and saddles are r²SCAN+rVV10's.", "the path's start": "Ta49 3.91 5.31 12.90; Ta50 2.88 8.04 12.93; Ta51 1.88 10.72 12.93; Ta61 0.97 5.36 12.94; Ta62 -0.08 8.15 12.88; Ta64 1.91 2.70 12.86; C65 2.45 6.31 15.67; O66 2.45 6.31 14.22; H67 1.60 6.90 16.02; H68 2.38 5.28 16.02; H69 3.39 6.76 16.01; H70 1.46 9.01 13.97", "the saddle": "Ta49 3.87 5.36 12.92; Ta50 2.83 8.19 12.87; Ta51 1.90 10.78 12.88; Ta61 0.88 5.34 12.92; Ta62 0.00 8.06 12.89; Ta64 1.93 2.62 12.86; C65 2.47 5.36 16.01; O66 2.41 5.82 14.62; H67 1.50 5.57 16.47; H68 2.66 4.29 15.98; H69 3.28 5.89 16.51; H70 1.87 6.74 14.52", "the path's end": "Ta49 3.85 5.38 12.95; Ta50 2.83 8.17 12.84; Ta51 1.90 10.78 12.88; Ta61 0.91 5.36 12.94; Ta62 -0.01 8.05 12.89; Ta64 1.93 2.61 12.84; C65 2.40 4.66 16.04; O66 2.36 5.48 14.82; H67 1.44 4.73 16.54; H68 2.59 3.65 15.70; H69 3.22 5.02 16.66; H70 2.17 6.42 15.05"}, "run_times": ["search for the lowest product with the learned potential PET-MAD and D3(BJ), 2 runs (70 atoms): 125 to 181 s each on 16 vCPUs (AMD EPYC, Intel Xeon).", "first guesses at the step's saddles with the learned potential PET-MAD and D3(BJ), 2 runs (70 atoms): 126 to 172 s each on 16 vCPUs (Intel Xeon).", "relaxations with a learned potential, and not DFT, 2 runs (64 to 70 atoms): 4 to 36 s each on one shared H100.", "checks of the proposed structures with the learned potential PET-MAD and D3(BJ), 3 runs (70 atoms): 17 to 74 s each on 8 vCPUs (AMD EPYC, Intel Xeon).", "r²SCAN+rVV10 relaxation in our DFT code, with the learned potential PET-MAD choosing the steps, 9 runs (64 to 70 atoms): 253 to 867 s each on 16 vCPUs (AMD EPYC, Intel Xeon).", "r²SCAN+rVV10 single point in our DFT code, with a search for lower electronic states, 12 runs (64 to 70 atoms): 1,317 to 3,778 s each on 16 vCPUs (AMD EPYC, AMD EPYC 9755, Intel Xeon, Intel Xeon 6975P-C, Intel Xeon Platinum 8488C).", "r²SCAN+rVV10 relaxation of a molecule in our DFT code, with the learned potential PET-MAD choosing the steps, 2 runs (6 atoms): 16 to 43 s each on 8 vCPUs (AMD EPYC, Intel Xeon).", "r²SCAN+rVV10 single point of a molecule in our DFT code, with a search for lower electronic states, 2 runs (6 atoms): 16 to 18 s each on 8 vCPUs (AMD EPYC).", "search for the step's paths with the learned potential PET-MAD and D3(BJ) (70 atoms): 1,206 s on 16 vCPUs (AMD EPYC).", "searches for saddles and their ends with a learned potential, and not DFT, 3 runs (70 atoms): 3 to 60 s each on one shared H100.", "turning groups about their bonds, with no energies: 3 s on 4 vCPUs (AMD EPYC).", "r²SCAN+rVV10 search for saddles and their ends in our DFT code, with the learned potential PET-MAD choosing the steps (70 atoms): 15,104 s on 16 vCPUs (Intel Xeon).", "rev-vdW-DF2 single point of a molecule in our DFT code, with a search for lower electronic states (6 atoms): 13 s on 8 vCPUs (AMD EPYC).", "RPBE single point of a molecule in our DFT code, with a search for lower electronic states (6 atoms): 7 s on 8 vCPUs (AMD EPYC).", "rev-vdW-DF2 single point in our DFT code, with a search for lower electronic states (70 atoms): 1,509 s on 16 vCPUs (Intel Xeon).", "RPBE single point in our DFT code, with a search for lower electronic states (70 atoms): 1,209 s on 16 vCPUs (Intel Xeon).", "rev-vdW-DF2 single points on 3 structures in our DFT code, with a search for lower electronic states (70 atoms): 8,454 s on 16 vCPUs (Intel Xeon Platinum 8259CL).", "RPBE single points on 3 structures in our DFT code, with a search for lower electronic states (70 atoms): 3,634 s on 16 vCPUs (Intel Xeon).", "r²SCAN+rVV10 force constants by finite differences in our DFT code, 4 runs (64 to 70 atoms): 2,982 to 6,926 s each on 16 vCPUs (AMD EPYC, Intel Xeon).", "r²SCAN+rVV10 force constants by finite differences in our DFT code (6 atoms): 66 s on 8 vCPUs (AMD EPYC)."]}